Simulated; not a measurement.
{"formula": "Rb3NbPo2Se2", "space_group": "Fmm2", "property": "relaxed structure and formation energy", "method": {"name": "r²SCAN+rVV10", "program": "our DFT code", "known_error": "On compounds with a large volume per atom in our tests, it missed measured formation enthalpies by 0.06 eV per atom and volumes by 1.7% on average."}, "notes": ["A learned potential took the relaxation's first steps, and DFT finished it. No distortion of lower symmetry was looked for, except any that an order of spins or orbitals brings, so the crystal may be unstable against one.", "The values with spin–orbit coupling rest on a further run, with no atom moved. All the others leave it out. In our tests on six compounds, our DFT code and VASP differed by 0.01 eV per atom on average in the coupling's effect on the formation energy.", "The hull is built from a list of measured and predicted phases of these elements, in the same method. Most of those were relaxed by a learned potential and then loosely by DFT, which in a few left the potential's cell as it was.", "In our tests the cohesive energies of 22 transition metals missed by 0.4 eV per atom on average, and a compound carries its elements' errors in proportion.", "Without spin–orbit coupling, which lowers free atoms of Tl, Pb, Bi and Po, the cohesive energy is too high.", "The density takes Po's mass number as 209.", "A label such as Rb1 counts that element's sites, in the structure's order.", "Our list of phases has no other structure of this formula, so none was compared.", "Nearly all the compounds of Po from which the hull is built are copies of like elements' compounds, so a missing competing phase is likelier than usual.", "Polonium has no stable isotope, so this crystal is radioactive.", "Without spin–orbit coupling, the gap in r²SCAN+rVV10 of a compound of Pb, Bi or Po can be far wider than the real one, as it is in PbTe and Bi₂Te₃.", "With spin–orbit coupling a gap in r²SCAN+rVV10 is usually too narrow, so it needn't be nearer the real one than the gap without."], "structure": {"cell": {"a": 11.376, "b": 12.761, "c": 8.859}, "sites": [["Rb", "4a", 0, 0, 0], ["Rb", "8b", 0.25, 0.25, 0.0956], ["Nb", "4a", 0, 0, 0.5211], ["Po", "8c", 0, 0.1781, 0.3478], ["Se", "8d", 0.1704, 0, 0.6772]], "relaxed_in": "r²SCAN+rVV10", "before_relaxation": {"source": "a guess, made by putting other elements into another crystal's structure, with its cell estimated from like compounds, by learned potentials and a fit to DFT's volumes", "space_group": "Fmm2", "cell": {"a": 11.425, "b": 13.048, "c": 8.909}, "sites": [["Rb", "4a", 0, 0, 0], ["Rb", "8b", 0.25, 0.25, 0.0957], ["Nb", "4a", 0, 0, 0.5192], ["Po", "8c", 0, 0.1739, 0.3486], ["Se", "8d", 0.1702, 0, 0.6753]]}}, "values": {"formation_energy_eV_per_atom": -1.013, "energy_above_hull_meV_per_atom": 59, "cohesive_energy_eV_per_atom": 3.46, "band_gap_eV": 1.42, "gap_is_direct": true, "least_direct_gap_eV": 1.42, "density_g_per_cm3": 4.78, "volume_Å3_per_atom": 40.19, "magnetic_order": "none", "formation_energy_with_spin_orbit_eV_per_atom": -0.973, "band_gap_with_spin_orbit_eV": 1.1, "least_direct_gap_with_spin_orbit_eV": 1.1, "dimensions_of_bonding": 3, "is_polar": true, "nearest_neighbours_Å": {"Nb–Se": 2.38, "Nb–Po": 2.74, "Rb–Se": 3.39}, "neighbours": {"Rb1": "4 Se (2 at 3.45 and 2 at 4.06 Å) and 2 Po at 3.83 Å", "Rb2": "2 Se at 3.39 Å (155° apart) [2 more Se at 4.97 Å]", "Nb": "2 Se at 2.38 Å (109° apart) and 2 Po at 2.74 Å", "Po": "1 Nb at 2.74 Å", "Se": "1 Nb at 2.38 Å and 4 Rb (2 at 3.39, 1 at 3.45 and 1 at 4.06 Å)"}, "shortest_distances_of_other_pairs_Å": {"Rb–Po": 3.71}, "lowest_mixture_of_other_formulas": [{"formula": "RbNb2Se4", "space_group": "Pbcm", "share_of_atoms": 0.438, "formation_energy_eV_per_atom": -1.211, "structure_is_by_analogy": true}, {"formula": "RbPo", "space_group": "Pbam", "share_of_atoms": 0.312, "formation_energy_eV_per_atom": -0.9, "structure_is_by_analogy": true}, {"formula": "Rb5Po3", "space_group": "I4/mcm", "share_of_atoms": 0.25, "formation_energy_eV_per_atom": -1.044, "structure_is_by_analogy": true}], "energy_above_that_mixture_meV_per_atom": 59}, "notes_on_the_results": {"notes": ["The formation energy is relative to bcc Rb, bcc Nb, simple cubic Po and trigonal Se.", "The relaxed crystal is itself among the listed phases, one built by analogy with a form of Rb₃NbTe₂Se₂.", "No moments survive from a start with parallel spins.", "The band gap is direct, at the zone-boundary point k = (0, 0, 1). Here k is in the reciprocal axes of the conventional cell."]}, "run_times": {"relaxation_and_ground_state": ["The learned potential PET-MAD, first guess at the structure, which DFT may not use (8 atoms): 14 s on 4 vCPUs (AMD EPYC).", "Our DFT code, r²SCAN+rVV10 single point, 2 runs (8 atoms): 31 s (3×3×3 k-mesh) and 2.3 min (32 k-points, spin-polarised) on 4 vCPUs (Intel Xeon).", "Our DFT code, r²SCAN+rVV10 relaxation (8 atoms, 32 k-points, 18 steps): 8.4 min on 4 vCPUs (Intel Xeon).", "Our DFT code, r²SCAN+rVV10 relaxation (8 atoms, 5×5×5 k-mesh, 2 steps): 37 s on 16 vCPUs (Intel Xeon).", "Our DFT code, r²SCAN+rVV10 single point with band energies, 2 runs (8 atoms, 32 k-points): 48 s (bands at 4 k-points) and 91 s (bands at 52 k-points) on 4 vCPUs (Intel Xeon).", "Our DFT code, r²SCAN+rVV10+SOC single point with band energies, 2 runs (8 atoms, 3×3×3 k-mesh): 50 s (bands at 10 k-points) and 5.9 min (with a search for the band edges over many further k-points) on 16 vCPUs (Intel Xeon).", "Together these used 2.9 vCPU-hours."]}}